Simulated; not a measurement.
{"formula": "Zr2VGa2", "space_group": "P4/mbm", "property": "a calculation that gave no result", "of": {"calculation": "magnetocrystalline anisotropy", "settings": {"functional": "r2SCAN", "self-consistent": false}}, "method": {"name": "magnetocrystalline anisotropy, for the crystal as relaxed in r²SCAN", "program": "dft"}, "notes": ["The remaining notes are on the crystal's structure and ground state.", "r²SCAN can give a metal moments that are too large, or that the real one lacks, and can choose the wrong order."], "structure": {"cell": {"a": 6.971, "c": 3.801}, "sites": [["Zr", "4g", 0.1759, 0.6759, 0], ["V", "2b", 0, 0, 0.5], ["Ga", "4h", 0.3737, 0.8737, 0.5]], "relaxed_in": "r²SCAN", "starting_structure": "a calculated one from the Alexandria database"}, "ground_state": {"method": "r²SCAN", "program": "dft", "energy_above_hull_meV_per_atom": 0, "magnetic_order": "antiferromagnetic"}, "notes_on_the_results": {"notes": ["The anisotropy is not settled, since the spins' response to spin–orbit coupling comes out unstable. An unstable response may be the method's fault, or the calculated collinear order may be no minimum."]}, "run_times": {"this_calculation": ["r²SCAN single point with force-theorem magnetic anisotropy, stopped by an error, 3 runs (20 atoms, 108 k-points, spin-polarised): 41 s to 2.3 min each on 16 vCPUs, summing to 4.6 min."]}}